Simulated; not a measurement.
{"formula": "BiInAl2S6", "space_group": "C2/c", "property": "effective masses", "method": {"name": "r²SCAN without spin–orbit coupling or phonons, as the bare bands' conductivity masses, averaged over each edge's carriers at 300 K", "program": "The DFT code and BoltzTraP2 26.3.1", "known_error": "In our tests against HSE06 with spin–orbit coupling, r²SCAN's mean masses were 8% off for the electrons of 12 semiconductors and 13% off for the holes of nine, which were mostly too light."}, "notes": ["A carrier's mass is the harmonic mean over directions.", "The distance to the next band is the least at one k-point, among the states within 0.1 eV of the edge.", "Spin–orbit coupling on its heavy atoms can change the masses markedly.", "Coordinates of k are in the reciprocal axes of the conventional cell."], "caution": "The crystal's structure or ground state is in some doubt; see the notes after the results.", "values": {"electron_mass_mₑ": 0.85, "electron_masses_by_direction_mₑ": {"at 17° from [10−1]": 0.51, "at 18° from [101]": 1.1, "along b": 1.5}, "electron_density_of_states_mass_mₑ": 1.5, "effective_density_of_conduction_states_at_300_K_per_cm3": 4.4e+19, "conduction_bottom_at": "near k = (0.52, 0, −0.4)", "distance_to_the_next_conduction_band_eV": 0.6, "hole_mass_mₑ": 1.2, "hole_masses_by_direction_mₑ": {"at 13° from the normal to the bc plane": 0.77, "along b": 1.7, "at 13° from c": 1.9}, "hole_density_of_states_mass_mₑ": 1.3, "effective_density_of_valence_states_at_300_K_per_cm3": 3.9e+19, "valence_top_at": "zone-boundary point k = (1, 0, 0)", "distance_to_the_next_valence_band_eV": 0.22}, "structure": {"cell": {"a": 12.234, "b": 11.726, "c": 6.556, "beta": 101.14}, "sites": [["Bi", "4e", 0, 0.1017, 0.25], ["In", "4e", 0, 0.7136, 0.25], ["Al", "8f", 0.1892, 0.4137, 0.2978], ["S", "8f", 0.1226, 0.1018, 0.6537], ["S", "8f", 0.1267, 0.2598, 0.1056], ["S", "8f", 0.1386, 0.4256, 0.6134]], "relaxed_in": "r²SCAN", "starting_structure": "a calculated one from the Alexandria database"}, "ground_state": {"method": "r²SCAN", "program": "dft", "energy_above_hull_meV_per_atom": 35, "magnetic_order": "none"}, "notes_on_the_results": {"notes": ["The remaining notes are on the crystal's structure and ground state.", "Spin–orbit coupling narrows the gap in r²SCAN little, if at all. In our tests on such compounds of Pb, Bi or Po, that gap was typically 20 to 30% narrower than HSE06's, which may itself be too wide."]}, "run_times": {"this_property": ["r²SCAN single point with band energies, 5 runs (20 atoms, 24 k-points): from 10 s (bands at 39 k-points) to 25 s (bands at 276 k-points) on 16 vCPUs (AMD EPYC), summing to 1.8 min.", "r²SCAN single point with band energies (20 atoms, 24 k-points, bands at 12 k-points): 14 s on 4 vCPUs (AMD EPYC).", "BoltzTraP2, band interpolation and Boltzmann transport (20 atoms, 5 bands, 546 irreducible k-points): 12 s on 4 vCPUs (AMD EPYC).", "Together these used 30 vCPU-minutes."]}}